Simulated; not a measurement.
{"formula": "Pu2H2Br3Cl", "space_group": "P3m1", "property": "relaxed structure and formation energy", "method": {"name": "r²SCAN+rVV10", "program": "dft", "known_error": "On compounds of Pa to Cm in our tests, with or without rVV10, it missed over 50 measured formation enthalpies by 0.07 to 0.08 eV per atom and 147 volumes by 2.2% on average."}, "notes": ["A learned potential took the relaxation's first steps, and DFT finished it. No distortion of lower symmetry was looked for, except any that an order of spins or orbitals brings, so the crystal may be unstable against one.", "The values with spin–orbit coupling rest on a further run, with no atom moved and the spins started along c. All the others leave it out. With Pa to Cm we haven't tested the coupling's effect on the formation energy against measurement, and it can differ much between functionals and between programs.", "The hull is built from a list of measured and predicted phases of these elements, in the same method. Most of those were relaxed by a learned potential and then loosely by DFT, which in a few left the potential's cell as it was.", "In our tests the cohesive energies of Th to Cm missed by up to 1 eV per atom.", "The density takes Pu's mass number as 244.", "The formation energy leaves out zero-point energy, which matters with so much hydrogen.", "A label such as Pu1 counts that element's sites, in the structure's order.", "Our list of phases has no other structure of this formula, so none was compared.", "A partly filled 5f shell has several states in r²SCAN, and a calculation can end in one that is up to 0.1 eV per atom above the lowest, with another gap and another ranking of the magnetic orders.", "The moments on plutonium are the spins alone, without the orbital moment, which opposes the spin and is usually as large or larger. The real moments on plutonium, and their order, may be quite different, or they may vanish. With five 5f electrons plutonium's real moment is about 1 μB at most, and with six it is zero, so a larger spin here doesn't mean a larger real moment.", "Plutonium has no stable isotope, so this crystal is radioactive.", "Its gap is called direct or indirect in the zone of the magnetic cell, which is twice as large as the crystal's primitive cell and folds its bands. r²SCAN puts the filled 5f levels of plutonium too high and the empty ones too low, so the real gap may be much wider than r²SCAN's, as it was by 1.5 to 2 eV in our tests of three dioxides.", "r²SCAN+rVV10 can choose the wrong magnetic order, or give one to a crystal that really has none."], "caution": "Some of these results are doubtful; see the notes after them.", "values": {"formation_energy_eV_per_atom": -1.633, "energy_above_hull_meV_per_atom": 0, "cohesive_energy_eV_per_atom": 3.86, "band_gap_eV": 0.6, "gap_is_direct": false, "least_direct_gap_eV": 0.67, "density_g_per_cm3": 6.98, "volume_Å3_per_atom": 22.75, "magnetic_order": "antiferromagnetic", "kind_of_order_is_decided_in_this_method": false, "net_moment_μB_per_formula_unit": 0.0, "formation_energy_with_spin_orbit_eV_per_atom": -1.615, "band_gap_with_spin_orbit_eV": 0.54, "dimensions_of_bonding": 2, "is_polar": true, "nearest_neighbours_Å": {"Pu–H": 2.26, "Pu–Cl": 2.85, "H–Br": 2.97, "Pu–Br": 2.98}, "neighbours": {"Pu1": "3 H at 2.26 Å and 6 Br at 2.98 Å", "Pu2": "3 H at 2.26 Å, 3 Cl at 2.85 Å and 3 Br at 2.99 Å", "H1 and H2": "3 Pu at 2.26 Å", "Br1 and Br3": "3 H at 2.97 Å and 3 Pu at 2.98 to 2.99 Å", "Br2": "3 Pu at 2.98 Å", "Cl": "3 Pu at 2.85 Å"}, "shortest_distances_of_other_pairs_Å": {"Pu–Pu": 3.92}, "lowest_mixture_of_other_formulas": [{"formula": "PuHBr2", "space_group": "R3m", "share_of_atoms": 0.75, "formation_energy_eV_per_atom": -1.549, "structure_is_from": "Alexandria"}, {"formula": "PuHCl2", "space_group": "R3m", "share_of_atoms": 0.25, "formation_energy_eV_per_atom": -1.886, "structure_is_from": "Alexandria"}], "energy_above_that_mixture_meV_per_atom": 0}, "structure": {"cell": {"a": 3.919, "c": 13.688}, "sites": [["Pu", "1a", 0, 0, 0], ["Pu", "1a", 0, 0, 0.4877], ["H", "1b", "1/3", "2/3", 0.4898], ["H", "1c", "2/3", "1/3", 1.0016], ["Br", "1b", "1/3", "2/3", 0.1422], ["Br", "1b", "1/3", "2/3", 0.858], ["Br", "1c", "2/3", "1/3", 0.6308], ["Cl", "1c", "2/3", "1/3", 0.3608]], "relaxed_in": "r²SCAN+rVV10", "before_relaxation": {"source": "a calculated one from the Open Quantum Materials Database", "space_group": "P3m1", "cell": {"a": 3.885, "c": 14.186}, "sites": [["Pu", "1a", 0, 0, 0], ["Pu", "1a", 0, 0, 0.4943], ["H", "1b", "1/3", "2/3", 0.4972], ["H", "1c", "2/3", "1/3", 0.9997], ["Br", "1b", "1/3", "2/3", 0.1367], ["Br", "1b", "1/3", "2/3", 0.8634], ["Br", "1c", "2/3", "1/3", 0.6317], ["Cl", "1c", "2/3", "1/3", 0.3718]]}}, "notes_on_the_results": {"notes": ["Through its 3 H and 6 Br, Pu1 shares faces with 6 Pu. Through its 3 H, 3 Br and 3 Cl, Pu2 shares faces with 6 Pu.", "The strongest bonds, judged by their lengths, form layers, and the shortest contact between those is Br–Cl at 3.75 Å.", "The formation energy is relative to distorted δ-Pu (not its usual form, antiferromagnetic in r²SCAN+rVV10, unlike the real metal), H₂ molecules, solid Br₂ and Cl₂ molecules.", "The magnetic order is undecided, since the lowest states are too close to rank with confidence.", "The gap depends on the order: in r²SCAN+rVV10 and on the same k-points, another state, with a net moment of 10.0 μB per formula unit, has a gap that is 0.15 eV narrower.", "In its magnetic order, a distortion shifts atoms by up to 0.01 Å, which is averaged out in the structure that is given. Before that averaging, Pu1 has 3 H (1 at 2.24 and 2 at 2.27 Å).", "Spin–orbit coupling changes the gap by at most a third, and on average narrows the direct gaps by under a third of the least one, so the bands are taken not to be inverted by it."]}, "run_times": {"relaxation_and_ground_state": ["The learned potential PET-OMat, first guess at the structure, which DFT may not use (8 atoms): 12 s on 4 vCPUs (AMD EPYC).", "r²SCAN+rVV10 single point, 8 runs (8 atoms, spin-polarised): from 51 s (96 k-points, light settings) to 6.1 min (98 k-points, light settings) on 4 vCPUs (Intel Xeon), summing to 20 min.", "r²SCAN+rVV10 single point, 14 runs (spin-polarised): from 20 s (16 atoms, 128 k-points, light settings) to 6.0 min (32 atoms, 36 k-points, light settings) on 16 vCPUs, summing to 26 min.", "r²SCAN+rVV10 relaxation, 12 runs (spin-polarised): from 2.2 min (8 atoms, 676 k-points, 6 steps) to 61 min (32 atoms, 72 k-points, 10 steps) on 16 vCPUs, summing to 2.9 h.", "r²SCAN+rVV10 single point with band energies, 3 runs (16 atoms, spin-polarised): from 94 s (36 k-points, bands at 12 k-points) to 4.4 min (144 k-points, bands at 66 k-points) on 16 vCPUs, summing to 8.3 min.", "r²SCAN+rVV10+SOC single point with band energies, 2 runs (16 atoms, 36 k-points): 13 min (bands at 12 k-points) and 24 min (with a search for the band edges over many further k-points) on 16 vCPUs (Intel Xeon).", "Together these used 67 vCPU-hours."]}}